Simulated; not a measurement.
{"formula": "La2PdCu6Al3", "space_group": "P2/m", "property": "Bader charges", "method": {"name": "r²SCAN, with Bader's analysis of the density", "program": "our DFT code", "known_error": "In our tests on over 100 crystals, our DFT code's and VASP's mean charges of an element differed by 0.01 e in the median, and by about 0.3 e at most, in perchlorates, where our DFT code's match a calculation with all the electrons."}, "notes": ["Sites are numbered by element in the order of the structure's list, and are given only where an element's atoms differ by 0.05 e or more.", "A Bader charge is not an oxidation state: in a salt it's usually smaller, and in an alloy it also counts how the atoms share the space.", "Our own script averages the atoms' charges, and gives any maximum of the density on a bond between two like atoms of a non-metal or metalloid to those atoms.", "Electrons between the atoms, as in an electride, count as an atom's unless the density has a maximum there."], "values": {"mean_charges_e": {"La": 1.46, "Pd": -1.01, "Cu": -0.72, "Al": 0.81}, "charges_of_unlike_sites_e": {"Cu1": -0.5, "Cu2": -0.79, "Cu3": -0.92, "Cu4": -0.61, "Al1": 0.45, "Al2": 0.99}, "mean_basin_volumes_Å3": {"La": 21.2, "Pd": 21.5, "Cu": 16.5, "Al": 12.7}}, "structure": {"cell": {"a": 5.343, "b": 4.172, "c": 9.016, "beta": 90.98}, "sites": [["La", "2m", 0.2296, 0, 0.2454], ["Pd", "1b", 0, 0.5, 0], ["Cu", "1e", 0.5, 0.5, 0], ["Cu", "1h", 0.5, 0.5, 0.5], ["Cu", "2m", 0.2657, 0, 0.5845], ["Cu", "2m", 0.2843, 0, 0.9097], ["Al", "1f", 0, 0.5, 0.5], ["Al", "2n", 0.2694, 0.5, 0.7524]], "relaxed_in": "r²SCAN", "starting_structure": "a calculated one, made by putting other elements into a structure from the Materials Project or the Crystallography Open Database and relaxing it with the learned potential PET-OMat"}, "ground_state": {"method": "r²SCAN", "program": "our DFT code", "energy_above_hull_meV_per_atom": 11, "magnetic_order": "none"}, "run_times": {"this_property": ["Our DFT code, r²SCAN single point with Bader charges (12 atoms, 448 k-points): 25 s on 16 vCPUs (AMD EPYC)."]}}